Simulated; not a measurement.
{"formula": "Ag2ZnSiSe4", "space_group": "I-4", "property": "core-level binding energy in X-ray photoemission", "of": {"line": "Ag 3d5/2"}, "method": {"name": "HSE06 without the valence electrons' spin–orbit coupling, with a core electron taken out of one atom in a supercell of 64 atoms, and the valence electrons relaxed (ΔSCF)", "program": "dft", "known_error": "In our tests without moments, this calculation in HSE06 put 15 measured lines of elements past Ti too low by 0.4 to 2.8 eV, so only differences between one element's crystals should be set against measurements."}, "notes": ["The hole leaves the supercell charged. The DFT code adds 0.25 eV for its periodic images, with the electrons' permittivity of 6.8 to 7.2 that it gives in r²SCAN.", "Counted from the valence band's top, an energy tells as much of that top as of the atom's charge, and a spectrum that is counted from the Fermi level would lie higher.", "The sites of Ag are numbered as the structure lists them, and a value without a site is the mean over its atoms.", "The energies are the calculation's own, with no measured line to set their scale. In the supercell, the DFT code's search for a lower state of the electrons was off. Satellites, vibrations and surfaces are left out.", "The remaining notes are on the crystal's structure and ground state.", "r²SCAN puts Cu's and Ag's filled d levels too high, so such a compound's gap is typically 0.6 to 1.1 eV too narrow, and can close."], "structure": {"cell": {"a": 5.981, "c": 10.79}, "sites": [["Ag", "2a", 0, 0, 0], ["Ag", "2c", 0, 0.5, 0.25], ["Zn", "2b", 0, 0, 0.5], ["Si", "2d", 0, 0.5, 0.75], ["Se", "8g", 0.2096, 0.2645, 0.6295]], "relaxed_in": "r²SCAN", "starting_structure": "a calculated one, made by putting other elements into a structure from the Materials Project or the Crystallography Open Database and relaxing it with the learned potential PET-OMat"}, "values": {"binding_energy_from_the_valence_band_top_eV": 365.01, "binding_energy_from_the_valence_band_top_by_site_eV": {"Ag1": 364.98, "Ag2": 365.05}, "counted_from": "the valence band's top"}, "ground_state": {"method": "r²SCAN", "program": "dft", "energy_above_hull_meV_per_atom": 6, "magnetic_order": "none"}, "notes_on_the_results": {"notes": ["The same calculation in plain r²SCAN gives a mean of 367.62 eV. Part of that difference is the core's own, and alike in all of the element's crystals."]}, "run_times": {"this_property": ["HSE06 single point (8 atoms, 72 k-points): 19 s on 16 vCPUs (AMD EPYC).", "r²SCAN DFPT permittivity and Born charges with their ground state (8 atoms, 5×5×5 k-mesh, further k-points of its own for the field's response): 24 s on 16 vCPUs (AMD EPYC).", "pydefect, image-charge correction: 2 s on 4 vCPUs (Intel Xeon).", "HSE06 ΔSCF core-level binding energy from a ground state and a spin-polarised core-hole run, 2 runs (64 atoms, 9 k-points): 48 to 78 min each on 32 vCPUs (Intel Xeon).", "r²SCAN single point (8 atoms, 72 k-points): 5 s on 4 vCPUs (AMD EPYC).", "r²SCAN ΔSCF core-level binding energy from a ground state and a spin-polarised core-hole run, 2 runs (64 atoms, 9 k-points): 99 s to 1.8 min each on 16 vCPUs (AMD EPYC).", "Together these used 68 vCPU-hours."]}}